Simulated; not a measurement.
{"formula": "Y6InAl5", "space_group": "Immm", "property": "plasma frequency and Fermi velocity", "method": {"name": "r²SCAN", "program": "The DFT code and BoltzTraP2 26.3.1", "known_error": "In our tests on 28 metals, its plasma frequencies missed the measured ones by 13% in the median and were mostly too high, most of all in the magnets Fe and FeSn, at 1.7 and 2.6 times the measured."}, "notes": ["BoltzTraP2 interpolated the bands from 2236 irreducible k-points. The sums over the Fermi surface are at 300 K, without spin–orbit coupling. The plasma frequency is Drude's, unscreened. All electrons are taken to have one mean free path λ, which isn't calculated. Correlations that make electrons heavier are left out."], "values": {"plasma_frequency_eV": 3.54, "rms_fermi_velocity_1e5_m_per_s": 5.75, "resistivity_times_mean_free_path_1e-16_ohm_m2": 25.1, "lowest_plasma_frequency_eV": 3.4, "highest_plasma_frequency_eV": 3.62, "resistivity_times_mean_free_path_along_best_axis_1e-16_ohm_m2": 24.1, "resistivity_times_mean_free_path_along_worst_axis_1e-16_ohm_m2": 26.7}, "structure": {"cell": {"a": 5.144, "b": 7.237, "c": 15.428}, "sites": [["Y", "4g", 0, 0.2552, 0], ["Y", "8l", 0, 0.2475, 0.3311], ["In", "2b", 0, 0.5, 0.5], ["Al", "2c", 0.5, 0.5, 0], ["Al", "4i", 0, 0, 0.1648], ["Al", "4j", 0.5, 0, 0.3335]], "relaxed_in": "r²SCAN", "starting_structure": "a calculated one from the Alexandria database"}, "ground_state": {"method": "r²SCAN", "program": "dft", "energy_above_hull_meV_per_atom": 58, "magnetic_order": "none"}, "notes_on_the_results": {"notes": ["The plasma frequency is 3.62 eV along a, 3.60 along b and 3.40 along c, with a root mean square of 3.54. On their own k-mesh, these sums have 0.35 states per eV and atom at the Fermi level.", "The resistivity times λ is 24.1 × 10⁻¹⁶ Ω m² along a, 24.5 along b and 26.7 along c, with a harmonic mean of 25.1."]}, "run_times": {"this_property": ["r²SCAN single point with band energies, 10 runs (12 atoms, 160 k-points): from 7 s (bands at 50 k-points) to 39 s (bands at 1,118 k-points) on 16 vCPUs (AMD EPYC), summing to 3.5 min.", "BoltzTraP2, band interpolation and Boltzmann transport, 5 runs (12 atoms, 8 bands): from 4 s (50 irreducible k-points) to 25 s (2,236 irreducible k-points) on 4 vCPUs (AMD EPYC), summing to 47 s.", "Together these used 59 vCPU-minutes."]}}